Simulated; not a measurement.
{"series": "The residual resistivity of NiSi (MnP type) with C on sites of Si", "what_changes": "their number", "about": "These values are gathered from the members' own records, and the series may have further members that aren't given here. A pair of members is compared in the methods that have both. The methods disagree on it if two put it in opposite orders, each by more than any stated margin, and it's otherwise too close to tell if one is within that margin. Signs are counted likewise. A percentage is null where the mean size is within the margin. Agreement between methods doesn't show that they're right.", "quantities": [{"quantity": "the residual resistivity, in µΩ·cm", "methods_and_checks": ["The Kubo–Greenwood formula on plane-wave DFT in VASP, with our own extrapolation from an added scattering rate η to none, in three random supercells of about 200 sites, with their atoms at rest after relaxations by a learned potential and then PBEsol. The cells' scatter leaves a value unsure by several per cent or more, in all the methods alike, so close members' order is unsure. We didn't calculate whether a crystal would hold so much disorder. We compared about 680 of our results with about 3 defects for each 100 sites, in PBEsol, with the dilute limit by another method and program, which they needn't match exactly. In hosts with ample carriers, about 530 defects with no spin gave a median of 0.99 times that limit, with four fifths between 0.78 and 1.22 times, and all between 0.3 and 2.5. Another 70 weak scatterers, whose limit is under 5 µΩ·cm, gave 0.8 to 2.3 times, and 34 that were run with spin 0.2 to 1.9. In semimetals and other hosts with few carriers, 46 gave 0.1 to 3.3 times. That leaves out the cases that we call unresolved and ten whose guests lay in another place, and no larger amount was compared. The functionals share these errors, so their spread is no bound on them. This method narrowly passed its lab check on crystals. r²SCAN (or PBEsol, for three with moments) was off by a factor of 1.32 on average, where our limit for passing is 1.35, against the measured residual resistivities of 21 crystals with 2 to 26% of vacancies or solutes. It gave 0.6 to 1.3 times the measured value, but 3.5 times for one nitride whose perfect crystal is unstable. It put in the right order all ten pairs that differ only in amount, and whose measured values differ by over 20%. None had interstitials or exchanged atoms, and none was of NiAl, TiN, Ru, Mo, Rh or Ir."], "members": [{"member": "3.1 for each 100 of all its sites, which is 6% of its Si sites", "r²SCAN": 25.5, "PBEsol": 25.3, "LDA": 24.9}, {"member": "6.2 for each 100 of all its sites, which is 12% of its Si sites", "note": "In r²SCAN, PBEsol and LDA the cells differ so much that the value is over 15% unsure.", "r²SCAN": 57.0, "PBEsol": 56.7, "LDA": 55.9}, {"member": "12.0 for each 100 of all its sites, which is 24% of its Si sites", "note": "In the relaxation up to 12 of a cell's atoms on sites moved by over 0.6 Å, so many of its defects may have changed their form, and the name says only how they began. A relaxation stopped early, with forces of up to 0.20 eV/Å and pressures of up to 0.1 GPa.", "r²SCAN": 116.0, "PBEsol": 114.0, "LDA": 112.0}], "agreement": {"margin": 2.0, "all methods": {"on_each_member's_sign": {"agree": 3, "disagree": 0}, "on_each_pair's_order": {"agree": 3, "disagree": 0}}, "PBEsol against r²SCAN": {"on_each_member's_sign": {"agree": 3, "disagree": 0}, "on_each_pair's_order": {"agree": 3, "disagree": 0}, "mean_difference": -0.833, "mean_absolute_difference_as_percent_of_the_mean_size": 1.3, "mean_absolute_difference_in_changes_between_members_as_percent_of_their_mean_size": 2.0}, "LDA against r²SCAN": {"on_each_member's_sign": {"agree": 3, "disagree": 0}, "on_each_pair's_order": {"agree": 3, "disagree": 0}, "mean_difference": -1.9, "mean_absolute_difference_as_percent_of_the_mean_size": 2.9, "mean_absolute_difference_in_changes_between_members_as_percent_of_their_mean_size": 3.8}}}]}